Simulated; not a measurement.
{"formula": "Tl3AcAs2O6", "space_group": "P-3m1", "property": "refractive index and optical absorption", "method": {"name": "r²SCAN by independent particles, moved to HSE06's gap, without excitons, local fields, phonons or spin–orbit coupling", "program": "dft", "known_error": "In our tests on 54 crystals with direct gaps over 1.2 eV, it missed the refractive index measured below the gap by 3% on average, while Abbe numbers were about a quarter too high, and absorption near the edge was often only half the measured."}, "notes": ["If p, d or f levels of Tl form a band edge, spin–orbit coupling mixes them, which can brighten a weak or forbidden transition, though not one that parity forbids, and can shrink the spread between polarisations.", "The onsets share the error of HSE06's gap. In our tests on 56 compounds of Tl, Pb or Bi, HSE06 without spin–orbit coupling missed the measured gap by 0.5 eV on average, and was usually too wide.", "The remaining notes are on the crystal's structure and ground state.", "The gap in r²SCAN is typically 20 to 30% too narrow, by our tests.", "With spin–orbit coupling a gap in r²SCAN is usually too narrow, so it needn't be nearer the real one than the gap without."], "caution": "Some of these results are doubtful; see the notes after them.", "structure": {"cell": {"a": 6.161, "c": 7.306}, "sites": [["Tl", "1a", 0, 0, 0], ["Tl", "2d", "1/3", "2/3", 0.3279], ["Ac", "1b", 0, 0, 0.5], ["As", "2d", "1/3", "2/3", 0.8126], ["O", "6i", 0.1872, 0.8128, 0.6997]], "relaxed_in": "r²SCAN", "starting_structure": "a calculated one from the Alexandria database"}, "values": {"refractive_index_at_long_wavelengths": 2.15, "electronic_permittivity": 4.62, "refractive_index_at_589_nm": 2.24, "refractive_index_at_589_nm_by_polarisation": {"across c": 2.21, "along c": 2.29}, "birefringence_at_long_wavelengths": 0.049, "birefringence_at_589_nm": 0.078, "abbe_number": 17, "onset_of_direct_absorption_at_1_per_μm_eV": 3.77, "onset_above_band_gap_eV": 0.11, "onset_of_direct_absorption_at_10_per_μm_eV": 4.15, "direct_absorption_at_589_nm_per_μm": 0, "efficiency_of_an_ideal_solar_cell_0.5_μm_thick_by_direct_absorption_percent": 0.4}, "ground_state": {"method": "r²SCAN", "program": "dft", "energy_above_hull_meV_per_atom": 61, "magnetic_order": "none"}, "notes_on_the_results": {"notes": ["Every transition is moved up by 0.60 eV, which makes the least direct gap 3.68 eV, as in HSE06. The band gap in HSE06 is 3.66 eV, and without phonons nothing is absorbed between the two.", "The transition across r²SCAN's least direct gap, at M, is forbidden or nearly so: its Kane energy 2|p|²/m is under 0.01 eV. The first transition at that point whose mean Kane energy is 1 eV or more lies 0.63 eV higher.", "Some polarisation reaches 1 per μm at 3.72 eV, and at 3.88 eV all of them do, a spread of 0.16 eV. By axis, it is first reached at 3.88 eV across c and 3.72 eV along c.", "Up to 11 eV, the mean ε₂, smoothed by 0.1 eV, has peaks of 6.3 at 5.7 eV and 5.8 at 7.5 eV.", "Spin–orbit coupling, which is left out, narrows the least direct gap by 0.22 eV, and may move the onsets by as much."]}, "run_times": {"this_property": ["HSE06 single point with band energies (12 atoms, 18 k-points, bands at 2 k-points): 14 s on 16 vCPUs (Intel Xeon).", "r²SCAN single point with independent-particle optics, 2 runs (12 atoms, 100 k-points): 24 s (1 k-point for the optics, 35 empty bands) and 11 min (59 empty bands, k·p interpolation between the k-points) on 4 vCPUs (Intel Xeon).", "Together these used 47 vCPU-minutes."]}}